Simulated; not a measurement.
{"formula": "La3Fe2Sn7", "space_group": "Cmmm", "property": "altermagnetism and spin splitting", "method": {"name": "r²SCAN", "program": "dft", "known_error": "Its classing of a given order agreed with a second analysis for all 137 antiferromagnets in our tests, so it is as sure as the calculated order and structure."}, "notes": ["In the calculated order, spins are opposed in half of the Fe–Fe pairs at 4.70 Å and in all at 6.64 Å. The real crystal's pattern can be another.", "The values leave out spin–orbit coupling.", "The remaining notes are on the crystal's structure and ground state.", "r²SCAN puts the magnetic metals Cr, Fe and Co too low in energy beside many of their compounds, so one that has been made can seem unstable, most of all where that element is among its competing phases.", "r²SCAN can give a metal moments that are too large, or that the real one lacks, and can choose the wrong order."], "caution": "The crystal's structure or ground state is in some doubt; see the notes after the results.", "structure": {"cell": {"a": 4.692, "b": 27.876, "c": 4.701}, "sites": [["La", "2a", 0, 0, 0], ["La", "4j", 0, 0.3163, 0.5], ["Fe", "4i", 0, 0.1274, 0], ["Sn", "2c", 0.5, 0, 0.5], ["Sn", "4i", 0, 0.2187, 0], ["Sn", "4i", 0, 0.4112, 0], ["Sn", "4j", 0, 0.089, 0.5]], "relaxed_in": "r²SCAN", "starting_structure": "a calculated one from the Alexandria database"}, "values": {"is_altermagnet": false, "largest_spin_moment_within_a_sphere_μB": 2.45}, "ground_state": {"method": "r²SCAN", "program": "dft", "energy_above_hull_meV_per_atom": 74, "magnetic_order": "antiferromagnetic"}, "notes_on_the_results": {"notes": ["It isn't an altermagnet, since a translation takes one spin's atoms to the other's, which makes the two spins' bands the same at every k-point. None of the orders that were searched is one.", "The remaining notes are on the crystal's structure and ground state.", "In its magnetic order, a distortion shifts atoms by up to 0.02 Å, which is averaged out in the structure that is given."]}}